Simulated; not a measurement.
{"formula": "C13H8N3O7Re", "space_group": "P-1", "property": "Bader charges", "method": {"name": "r²SCAN+rVV10, with Bader's analysis of the density", "program": "our DFT code", "known_error": "In our tests on over 100 crystals, our DFT code's and VASP's mean charges of an element differed by 0.01 e in the median, and by about 0.3 e at most, in perchlorates, where our DFT code's match a calculation with all the electrons."}, "notes": ["Sites are numbered by element in the order of the structure's list, and are given only where an element's atoms differ by 0.05 e or more.", "A Bader charge is not an oxidation state: in a salt it's usually smaller, and in an alloy it also counts how the atoms share the space.", "Our own script averages the atoms' charges, and gives any maximum of the density on a bond between two like atoms of a non-metal or metalloid to those atoms.", "The values leave out spin–orbit coupling."], "caution": "The crystal's structure or ground state is in some doubt; see the notes after the results.", "values": {"mean_charges_e": {"Re": 1.59, "C": 0.69, "O": -1.22, "N": -1.34, "H": 0.25}, "charges_of_unlike_sites_e": {"C1": 0.02, "C2": 0.41, "C3": 0.84, "C4": 0.49, "C5": 0.0, "C6": 0.55, "C7": 0.38, "C8": 0.0, "C9": 1.74, "C10": 1.09, "C11": 0.88, "C12": 0.88, "C13": 1.71, "H1": 0.12, "H2": 0.12, "H3": 0.14, "H4": 0.13, "H5": 0.12, "H6": 0.18, "H7": 0.53, "H8": 0.66}, "mean_basin_volumes_Å3": {"Re": 13.8, "C": 9.2, "O": 17.8, "N": 12.6, "H": 4.9}}, "structure": {"cell": {"a": 7.347, "b": 8.299, "c": 12.281, "alpha": 94.41, "beta": 94.02, "gamma": 104.58}, "sites": [["Re", "2i", 0.1239, 0.343, 0.3108], ["C", "2i", 0.0011, 0.7357, 0.0443], ["C", "2i", 0.0306, 0.3284, 0.6698], ["C", "2i", 0.0418, 0.8, 0.6058], ["C", "2i", 0.0689, 0.3137, 0.0639], ["C", "2i", 0.1504, 0.8771, 0.0681], ["C", "2i", 0.1475, 0.9055, 0.8749], ["C", "2i", 0.1928, 0.2778, 0.6852], ["C", "2i", 0.2226, 0.9645, 0.9819], ["C", "2i", 0.2334, 0.4614, 0.095], ["C", "2i", 0.2458, 0.5411, 0.7513], ["C", "2i", 0.2497, 0.4784, 0.4409], ["C", "2i", 0.2901, 0.1989, 0.3261], ["C", "2i", 0.374, 0.1235, 0.0062], ["O", "2i", 0.1465, 0.8929, 0.559], ["O", "2i", 0.2821, 0.4981, 0.1979], ["O", "2i", 0.312, 0.5388, 0.0215], ["O", "2i", 0.3278, 0.568, 0.5157], ["O", "2i", 0.3845, 0.1084, 0.3382], ["O", "2i", 0.4307, 0.1953, 0.9184], ["O", "2i", 0.434, 0.179, 0.1003], ["N", "2i", 0.0038, 0.7689, 0.8519], ["N", "2i", 0.0655, 0.4938, 0.7114], ["N", "2i", 0.3256, 0.4136, 0.7371], ["H", "2i", 0.0639, 0.3368, 0.8926], ["H", "2i", 0.1057, 0.7408, 0.3688], ["H", "2i", 0.2253, 0.1615, 0.661], ["H", "2i", 0.2109, 0.9215, 0.1514], ["H", "2i", 0.2036, 0.9698, 0.8064], ["H", "2i", 0.3221, 0.6625, 0.7902], ["H", "2i", 0.4641, 0.4217, 0.7606], ["H", "2i", 0.4676, 0.6945, 0.0574]], "relaxed_in": "r²SCAN+rVV10", "starting_structure": "a measured one from the Crystallography Open Database"}, "ground_state": {"method": "r²SCAN+rVV10", "program": "our DFT code", "energy_above_hull_meV_per_atom": 190, "magnetic_order": "none"}, "notes_on_the_results": {"notes": ["The basins leave out 7% of the cell, where the density is under 0.001 electrons per bohr³.", "The remaining notes are on the crystal's structure and ground state.", "Its volume ends 7% smaller than in the measured structure from which it began. The calculation leaves out thermal and zero-point expansion.", "In our tests on crystals of molecules, so narrow a gap in r²SCAN+rVV10 was typically 25 to 40% narrower than HSE06's."]}, "run_times": {"this_property": ["Our DFT code, r²SCAN+rVV10 single point with Bader charges (64 atoms, 64 k-points): 94 s on 16 vCPUs (Intel Xeon)."]}}